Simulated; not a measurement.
{"material": "amorphous Hf₀.₇Nb₀.₃O₁.₅₆N₀.₃₉ on SiGe₃", "family": "amorphous insulators on silicon, germanium and other cubic channels", "design": {"channel": "SiGe3", "host": "Hf", "guest": "Nb", "share": 0.3, "nitrogen": 0.2}, "what": "one periodic stack of amorphous Hf₀.₇Nb₀.₃O₁.₅₆N₀.₃₉ and SiGe₃(001), with two interfaces", "formula": "Hf28Nb12Ge64N18O75Si24", "method": "A stack is periodic, with two abrupt interfaces on SiGe₃(001), and has no native oxide, interlayer, hydrogen or fixed charge. The insulator has just enough extra anions to take the electrons of the faces' cut bonds. The channel is an unstrained, ordered cell of eight atoms, and not a random alloy. The insulator was melted and quenched between the faces by the learned potential PET-MAD, with every mass set to 25 u, under restraints that keep the channel whole, its back bonds free of anions, the anions apart and the film unpolarised. Then r²SCAN relaxed it for up to about eight steps at one k-point, with the channel's inner planes held, and lined up the two sides by the potentials at their atoms. The insulator's edges are medians over 6 cells of the glass alone, which PET-MAD quenched and r²SCAN relaxed. They are from PBE0 with 1/ε∞ of exact exchange, in one snapshot of PET-MAD's zero-point and 300 K vibrations. The channel's edges are HSE06's at r²SCAN's lattice, with the valence edge raised as spin–orbit coupling raises r²SCAN's. The code is our DFT code, but for the channel's lattice and spin–orbit shift and the glass's ε∞, which are VASP's.", "check_against_measurements": {"summary": "This method failed its check, against internal photoemission from one group on 12 channels and photoemission from seven groups on silicon. Between channels, a change in the insulator's conduction edge over the channel's valence edge was 0.68 eV off (root mean square), where 0.5 was allowed and predicting no change gives 0.70. A change of insulator was 0.69 eV off for electrons, against 0.64, and 0.87 for holes, against 0.92. Without silica, both were about twice as far off as predicting no change. Against internal photoemission, the conduction edges of insulators other than silica lay 0.5 eV too low on silicon, on average, and 0.5 eV too high on germanium. Barriers for holes were 0.7 eV too high on average, and Al₂O₃'s and HfO₂'s on silicon 0.9 to 2.3 eV too high. Nine of the alloy channels weren't compared, SiGe among them. The channel's gap, which the barrier for electrons subtracts, is unchecked, as are the density, the permittivity and the bonds.", "properties": {}}, "caveats": ["The potential feels no long-range field, and it sets where the ions near the interface end up, and so the interface's dipole. Melting eight pairs again in r²SCAN moved their mean barriers by up to 0.7 eV, and the standard errors leave that out.", "A stack has a gap if r²SCAN gives it over 0.3 eV at its one k-point. The others are averaged in, and the mean is unsound if they are the majority.", "By our own rule, a cell is partly crystallised if its cations' strongest Bragg peak is over half a perfect crystal's. Glassy ones have 0.15 to 0.4 of it, and some lie between.", "The hybrid's gaps of these glasses can miss those of real films by about 2 eV either way. Silica's is 9.9 eV against a measured 8.9 (Afanas'ev and Stesmans, 2000)."], "this_stack": {"electron_barrier_ev": 1.125, "hole_barrier_ev": 2.165, "r2scan_gap_at_one_k_point_ev": 0.635}, "mean_of_all_stacks": {"electron_barrier_ev": 0.993, "hole_barrier_ev": 2.296, "percent_with_a_gap": 100.0}, "partly_crystallised": false, "strongest_bragg_peak_of_the_cations": 0.24, "mean_atom_of_the_channel_faces": {"bonds_to_insulator_anions": 1.938, "bonds_to_insulator_cations": 0.062, "bonds_along_the_face": 0.0, "share_with_under_four_bonds": 0.125}, "largest_force_left_ev_angstrom": 0.107, "quench_ps": 13.8, "structure_from_learned_potential": {"lattice_angstrom": [[11.229, 0.0, 0.0], [0.0, 11.229, 0.0], [0.0, 0.0, 31.785]], "sites_fractional": [["Ge", 0.0051, 0.0022, 0.4391], ["Ge", 0.2044, 0.2021, 0.4486], ["Ge", 0.9579, 0.4811, 0.4528], ["Ge", 0.3022, 0.8121, 0.4391], ["Ge", 0.5038, 0.0038, 0.4376], ["Ge", 0.7003, 0.2078, 0.4344], ["Ge", 0.486, 0.507, 0.4463], ["Ge", 0.7972, 0.7881, 0.4424], ["Ge", 0.3633, 0.1265, 0.3975], ["Ge", 0.3772, 0.6398, 0.3973], ["Ge", 0.8739, 0.1258, 0.3957], ["Ge", 0.8848, 0.6245, 0.3992], ["Si", 0.1209, 0.3804, 0.4061], ["Si", 0.1365, 0.8854, 0.3947], ["Si", 0.6247, 0.3875, 0.4009], ["Si", 0.6396, 0.8816, 0.3969], ["Si", 0.2525, 0.0037, 0.3511], ["Si", 0.2482, 0.498, 0.3578], ["Si", 0.7524, 0.0013, 0.352], ["Si", 0.7517, 0.5036, 0.3557], ["Ge", 0.0045, 0.2608, 0.3562], ["Ge", 0.0073, 0.753, 0.3543], ["Ge", 0.4979, 0.2567, 0.3564], ["Ge", 0.5111, 0.7556, 0.354], ["Ge", 0.1264, 0.1236, 0.3091], ["Ge", 0.3736, 0.3764, 0.3091], ["Ge", 0.1264, 0.6236, 0.3091], ["Ge", 0.3736, 0.8764, 0.3091], ["Ge", 0.6264, 0.1236, 0.3091], ["Ge", 0.8736, 0.3764, 0.3091], ["Ge", 0.6264, 0.6236, 0.3091], ["Ge", 0.8736, 0.8764, 0.3091], ["Ge", 0.0014, 0.9986, 0.264], ["Ge", 0.2486, 0.2514, 0.264], ["Ge", 0.0014, 0.4986, 0.264], ["Ge", 0.2486, 0.7514, 0.264], ["Ge", 0.5014, 0.9986, 0.264], ["Ge", 0.7486, 0.2514, 0.264], ["Ge", 0.5014, 0.4986, 0.264], ["Ge", 0.7486, 0.7514, 0.264], ["Ge", 0.3736, 0.1236, 0.2198], ["Ge", 0.3736, 0.6236, 0.2198], ["Ge", 0.8736, 0.1236, 0.2198], ["Ge", 0.8736, 0.6236, 0.2198], ["Si", 0.1264, 0.3764, 0.2198], ["Si", 0.1264, 0.8764, 0.2198], ["Si", 0.6264, 0.3764, 0.2198], ["Si", 0.6264, 0.8764, 0.2198], ["Si", 0.2486, 0.9986, 0.1766], ["Si", 0.2486, 0.4986, 0.1766], ["Si", 0.7486, 0.9986, 0.1766], ["Si", 0.7486, 0.4986, 0.1766], ["Ge", 0.0014, 0.2514, 0.1766], ["Ge", 0.0014, 0.7514, 0.1766], ["Ge", 0.5014, 0.2514, 0.1766], ["Ge", 0.5014, 0.7514, 0.1766], ["Ge", 0.1264, 0.1236, 0.1325], ["Ge", 0.3736, 0.3764, 0.1325], ["Ge", 0.1264, 0.6236, 0.1325], ["Ge", 0.3736, 0.8764, 0.1325], ["Ge", 0.6264, 0.1236, 0.1325], ["Ge", 0.8736, 0.3764, 0.1325], ["Ge", 0.6264, 0.6236, 0.1325], ["Ge", 0.8736, 0.8764, 0.1325], ["Ge", 0.003, 0.9971, 0.0878], ["Ge", 0.2522, 0.2454, 0.0871], ["Ge", 0.0023, 0.4995, 0.0868], ["Ge", 0.2502, 0.7477, 0.0872], ["Ge", 0.5089, 0.9971, 0.0885], ["Ge", 0.7445, 0.2531, 0.086], ["Ge", 0.5058, 0.4987, 0.0853], ["Ge", 0.7489, 0.7476, 0.0851], ["Ge", 0.3881, 0.1206, 0.0447], ["Ge", 0.3692, 0.6195, 0.0413], ["Ge", 0.8607, 0.1074, 0.0453], ["Ge", 0.879, 0.6223, 0.0404], ["Si", 0.1282, 0.373, 0.0446], ["Si", 0.1329, 0.8774, 0.0449], ["Si", 0.642, 0.3913, 0.0394], ["Si", 0.6325, 0.8841, 0.0416], ["Si", 0.2747, 0.9833, 0.0047], ["Si", 0.2662, 0.4707, 0.9996], ["Si", 0.7714, 0.976, 0.9929], ["Si", 0.8047, 0.479, 0.9894], ["Ge", 0.9902, 0.2403, 0.0079], ["Ge", 0.9937, 0.7723, 0.9999], ["Ge", 0.4906, 0.274, 0.0018], ["Ge", 0.4808, 0.7775, 0.0021], ["N", 0.0429, 0.7295, 0.9485], ["O", 0.7192, 0.0227, 0.9493], ["Hf", 0.9633, 0.1277, 0.8073], ["O", 0.4607, 0.3518, 0.8583], ["Hf", 0.1624, 0.1273, 0.5386], ["Hf", 0.9901, 0.8245, 0.8933], ["O", 0.3119, 0.437, 0.7634], ["O", 0.3307, 0.0489, 0.8955], ["N", 0.1075, 0.0433, 0.78], ["O", 0.2116, 0.5012, 0.5289], ["Hf", 0.33, 0.0061, 0.6671], ["Hf", 0.6883, 0.2014, 0.7767], ["N", 0.2106, 0.8901, 0.6399], ["Hf", 0.5208, 0.9764, 0.8299], ["Nb", 0.3202, 0.759, 0.7347], ["O", 0.6658, 0.3656, 0.8015], ["Hf", 0.0491, 0.876, 0.7752], ["O", 0.2114, 0.5182, 0.9564], ["O", 0.2451, 0.2609, 0.9], ["Hf", 0.4543, 0.6977, 0.8352], ["N", 0.317, 0.7041, 0.7909], ["O", 0.9672, 0.7936, 0.7193], ["Nb", 0.9099, 0.5498, 0.6284], ["N", 0.0611, 0.2927, 0.7878], ["Nb", 0.4905, 0.2217, 0.7029], ["O", 0.5558, 0.8005, 0.799], ["O", 0.9102, 0.9822, 0.8876], ["N", 0.8429, 0.6233, 0.6837], ["O", 0.8091, 0.1685, 0.6237], ["Hf", 0.3357, 0.3864, 0.5144], ["Hf", 0.0761, 0.2738, 0.6257], ["O", 0.368, 0.9906, 0.7996], ["O", 0.144, 0.9246, 0.9076], ["O", 0.0577, 0.6675, 0.7765], ["O", 0.6275, 0.0301, 0.7801], ["O", 0.2112, 0.0715, 0.9726], ["O", 0.4917, 0.5252, 0.5042], ["Nb", 0.433, 0.373, 0.7996], ["Hf", 0.8202, 0.8115, 0.6785], ["O", 0.2046, 0.4963, 0.847], ["O", 0.6063, 0.5259, 0.7213], ["O", 0.736, 0.9414, 0.64], ["Hf", 0.239, 0.47, 0.7066], ["N", 0.7521, 0.4456, 0.6418], ["Hf", 0.7517, 0.0589, 0.8853], ["O", 0.3162, 0.1221, 0.717], ["O", 0.0289, 0.1188, 0.59], ["O", 0.8109, 0.7485, 0.9072], ["O", 0.8807, 0.8834, 0.9866], ["O", 0.909, 0.8926, 0.4616], ["N", 0.7937, 0.6789, 0.7764], ["O", 0.925, 0.4914, 0.9532], ["O", 0.1288, 0.7583, 0.5637], ["O", 0.8558, 0.6408, 0.5833], ["O", 0.0501, 0.633, 0.6412], ["Nb", 0.6479, 0.5636, 0.6661], ["Nb", 0.675, 0.6712, 0.9204], ["Hf", 0.8824, 0.0114, 0.6071], ["O", 0.0544, 0.1693, 0.8621], ["O", 0.5608, 0.1114, 0.8689], ["O", 0.8504, 0.4564, 0.7538], ["Nb", 0.7023, 0.2758, 0.6511], ["O", 0.295, 0.2529, 0.8168], ["Hf", 0.6769, 0.5257, 0.7782], ["N", 0.6661, 0.2417, 0.7094], ["O", 0.3565, 0.6913, 0.5662], ["O", 0.4657, 0.8533, 0.8736], ["O", 0.2552, 0.9886, 0.5501], ["O", 0.5966, 0.6301, 0.8727], ["O", 0.4408, 0.9092, 0.6217], ["Hf", 0.4275, 0.2125, 0.8953], ["O", 0.2055, 0.273, 0.5793], ["O", 0.6147, 0.7138, 0.5668], ["Hf", 0.2699, 0.1147, 0.7766], ["O", 0.5058, 0.2268, 0.9494], ["O", 0.6546, 0.7342, 0.6573], ["N", 0.5998, 0.1184, 0.4615], ["O", 0.3868, 0.3575, 0.6879], ["O", 0.9596, 0.8849, 0.6448], ["Hf", 0.1083, 0.7798, 0.6713], ["O", 0.1889, 0.8646, 0.7274], ["Nb", 0.92, 0.6165, 0.7435], ["N", 0.2548, 0.6483, 0.6969], ["Nb", 0.7662, 0.7587, 0.5486], ["O", 0.2034, 0.392, 0.6486], ["N", 0.49, 0.2462, 0.7655], ["O", 0.7084, 0.5349, 0.9546], ["Nb", 0.9152, 0.3156, 0.9263], ["N", 0.2707, 0.2266, 0.5004], ["O", 0.8272, 0.9163, 0.5586], ["Hf", 0.727, 0.867, 0.7844], ["O", 0.5087, 0.5417, 0.8021], ["O", 0.9748, 0.4051, 0.6087], ["O", 0.0176, 0.3999, 0.8882], ["O", 0.5119, 0.0583, 0.6829], ["O", 0.371, 0.3767, 0.9918], ["O", 0.3696, 0.4017, 0.4527], ["Hf", 0.3569, 0.3169, 0.6224], ["N", 0.5425, 0.2692, 0.6386], ["Hf", 0.1668, 0.661, 0.829], ["Nb", 0.1438, 0.6501, 0.5201], ["O", 0.7911, 0.2379, 0.9039], ["O", 0.0612, 0.4791, 0.7219], ["O", 0.8898, 0.9477, 0.7882], ["O", 0.3134, 0.1483, 0.6338], ["O", 0.4206, 0.4077, 0.5712], ["O", 0.6978, 0.9213, 0.8475], ["O", 0.8641, 0.2019, 0.7555], ["O", 0.556, 0.7473, 0.9535], ["O", 0.8421, 0.331, 0.988], ["Hf", 0.3169, 0.8725, 0.9089], ["N", 0.7549, 0.7311, 0.4935], ["O", 0.7101, 0.879, 0.7206], ["O", 0.0251, 0.6485, 0.8713], ["O", 0.3578, 0.8793, 0.9756], ["N", 0.4095, 0.9011, 0.4655], ["O", 0.0297, 0.254, 0.6883], ["Hf", 0.573, 0.8993, 0.6638], ["O", 0.7919, 0.1481, 0.8291], ["O", 0.4399, 0.8465, 0.7059], ["N", 0.0882, 0.0988, 0.4752], ["O", 0.2899, 0.7174, 0.8764], ["O", 0.2286, 0.7306, 0.4805], ["O", 0.5197, 0.5532, 0.6291], ["Hf", 0.2865, 0.8492, 0.5842], ["Hf", 0.1502, 0.1096, 0.9141], ["Hf", 0.0671, 0.5641, 0.9239], ["O", 0.0076, 0.5989, 0.4924], ["Hf", 0.1514, 0.33, 0.8473], ["O", 0.0831, 0.8327, 0.8347], ["Nb", 0.9776, 0.3285, 0.7395], ["Hf", 0.4893, 0.5874, 0.566], ["N", 0.0201, 0.2058, 0.9519]]}, "structure_after_r2scan": {"lattice_angstrom": [[11.229, 0.0, 0.0], [0.0, 11.229, 0.0], [0.0, 0.0, 31.785]], "sites_fractional": [["Ge", 0.0015, 0.9973, 0.4374], ["Ge", 0.1988, 0.1968, 0.4485], ["Ge", 0.9534, 0.4766, 0.4561], ["Ge", 0.3004, 0.8067, 0.4381], ["Ge", 0.501, 0.9994, 0.4375], ["Ge", 0.7005, 0.2055, 0.4334], ["Ge", 0.481, 0.498, 0.4445], ["Ge", 0.7961, 0.781, 0.4412], ["Ge", 0.3605, 0.1291, 0.3969], ["Ge", 0.3778, 0.6369, 0.3971], ["Ge", 0.8742, 0.1246, 0.3949], ["Ge", 0.8881, 0.6178, 0.3985], ["Si", 0.1178, 0.3814, 0.4055], ["Si", 0.1356, 0.8821, 0.3948], ["Si", 0.6241, 0.3851, 0.4003], ["Si", 0.6401, 0.8765, 0.3961], ["Si", 0.2514, 0.0022, 0.3513], ["Si", 0.2472, 0.4967, 0.3575], ["Si", 0.7507, 0.0009, 0.3521], ["Si", 0.7517, 0.5028, 0.3552], ["Ge", 0.0047, 0.2603, 0.3556], ["Ge", 0.0064, 0.7515, 0.3542], ["Ge", 0.4982, 0.2554, 0.3559], ["Ge", 0.5097, 0.7545, 0.3536], ["Ge", 0.1264, 0.1236, 0.3091], ["Ge", 0.3736, 0.3764, 0.3091], ["Ge", 0.1264, 0.6236, 0.3091], ["Ge", 0.3736, 0.8764, 0.3091], ["Ge", 0.6264, 0.1236, 0.3091], ["Ge", 0.8736, 0.3764, 0.3091], ["Ge", 0.6264, 0.6236, 0.3091], ["Ge", 0.8736, 0.8764, 0.3091], ["Ge", 0.0014, 0.9986, 0.264], ["Ge", 0.2486, 0.2514, 0.264], ["Ge", 0.0014, 0.4986, 0.264], ["Ge", 0.2486, 0.7514, 0.264], ["Ge", 0.5014, 0.9986, 0.264], ["Ge", 0.7486, 0.2514, 0.264], ["Ge", 0.5014, 0.4986, 0.264], ["Ge", 0.7486, 0.7514, 0.264], ["Ge", 0.3736, 0.1236, 0.2198], ["Ge", 0.3736, 0.6236, 0.2198], ["Ge", 0.8736, 0.1236, 0.2198], ["Ge", 0.8736, 0.6236, 0.2198], ["Si", 0.1264, 0.3764, 0.2198], ["Si", 0.1264, 0.8764, 0.2198], ["Si", 0.6264, 0.3764, 0.2198], ["Si", 0.6264, 0.8764, 0.2198], ["Si", 0.2486, 0.9986, 0.1766], ["Si", 0.2486, 0.4986, 0.1766], ["Si", 0.7486, 0.9986, 0.1766], ["Si", 0.7486, 0.4986, 0.1766], ["Ge", 0.0014, 0.2514, 0.1766], ["Ge", 0.0014, 0.7514, 0.1766], ["Ge", 0.5014, 0.2514, 0.1766], ["Ge", 0.5014, 0.7514, 0.1766], ["Ge", 0.1264, 0.1236, 0.1325], ["Ge", 0.3736, 0.3764, 0.1325], ["Ge", 0.1264, 0.6236, 0.1325], ["Ge", 0.3736, 0.8764, 0.1325], ["Ge", 0.6264, 0.1236, 0.1325], ["Ge", 0.8736, 0.3764, 0.1325], ["Ge", 0.6264, 0.6236, 0.1325], ["Ge", 0.8736, 0.8764, 0.1325], ["Ge", 0.0002, 0.9982, 0.0879], ["Ge", 0.2498, 0.2461, 0.0871], ["Ge", 0.0001, 0.5003, 0.0868], ["Ge", 0.248, 0.7486, 0.0876], ["Ge", 0.5051, 0.0001, 0.0883], ["Ge", 0.7435, 0.2525, 0.0861], ["Ge", 0.5031, 0.4999, 0.0849], ["Ge", 0.7463, 0.7475, 0.085], ["Ge", 0.3805, 0.1195, 0.0433], ["Ge", 0.3633, 0.6194, 0.0406], ["Ge", 0.8568, 0.1064, 0.0442], ["Ge", 0.8734, 0.6199, 0.0397], ["Si", 0.124, 0.3722, 0.0441], ["Si", 0.1259, 0.8745, 0.0451], ["Si", 0.636, 0.3862, 0.0387], ["Si", 0.6265, 0.8837, 0.0414], ["Si", 0.2639, 0.9808, 0.0043], ["Si", 0.2614, 0.4694, 0.9992], ["Si", 0.7643, 0.9732, 0.9923], ["Si", 0.7916, 0.4748, 0.9904], ["Ge", 0.9854, 0.2397, 0.0073], ["Ge", 0.9861, 0.771, 0.9999], ["Ge", 0.4833, 0.2718, 0.0006], ["Ge", 0.474, 0.7772, 0.0023], ["N", 0.0331, 0.7264, 0.9483], ["O", 0.7114, 0.02, 0.9486], ["Hf", 0.9513, 0.1187, 0.8057], ["O", 0.4499, 0.3414, 0.8565], ["Hf", 0.155, 0.1163, 0.5374], ["Hf", 0.9782, 0.8178, 0.8924], ["O", 0.3076, 0.4227, 0.7606], ["O", 0.3199, 0.0412, 0.8963], ["N", 0.0962, 0.0334, 0.779], ["O", 0.1991, 0.4865, 0.5253], ["Hf", 0.3183, 0.99, 0.6667], ["Hf", 0.6736, 0.1881, 0.7741], ["N", 0.2019, 0.8748, 0.6378], ["Hf", 0.5097, 0.9669, 0.8288], ["Nb", 0.3067, 0.7468, 0.7331], ["O", 0.6352, 0.355, 0.796], ["Hf", 0.0361, 0.8672, 0.7731], ["O", 0.2016, 0.515, 0.9563], ["O", 0.2331, 0.2522, 0.8989], ["Hf", 0.441, 0.6888, 0.8345], ["N", 0.3033, 0.6965, 0.7897], ["O", 0.9562, 0.7796, 0.7169], ["Nb", 0.9009, 0.5356, 0.6264], ["N", 0.0464, 0.2848, 0.787], ["Nb", 0.4763, 0.2071, 0.7004], ["O", 0.5445, 0.7902, 0.7984], ["O", 0.8976, 0.9756, 0.8858], ["N", 0.832, 0.6109, 0.6807], ["O", 0.8006, 0.1559, 0.6215], ["Hf", 0.3294, 0.3791, 0.5119], ["Hf", 0.0648, 0.2589, 0.6245], ["O", 0.354, 0.9815, 0.8], ["O", 0.1332, 0.9171, 0.9054], ["O", 0.0442, 0.6556, 0.7752], ["O", 0.6148, 0.018, 0.7776], ["O", 0.1955, 0.0644, 0.972], ["O", 0.4879, 0.5137, 0.5022], ["Nb", 0.4288, 0.359, 0.7976], ["Hf", 0.8097, 0.8008, 0.6764], ["O", 0.1922, 0.487, 0.8424], ["O", 0.5913, 0.5187, 0.7191], ["O", 0.7261, 0.9321, 0.6388], ["Hf", 0.2265, 0.4558, 0.7054], ["N", 0.7434, 0.4294, 0.6418], ["Hf", 0.7397, 0.0538, 0.884], ["O", 0.3016, 0.1056, 0.7156], ["O", 0.0196, 0.1044, 0.5877], ["O", 0.7973, 0.7397, 0.9069], ["O", 0.8732, 0.881, 0.9853], ["O", 0.9028, 0.8893, 0.4598], ["N", 0.7816, 0.6686, 0.7744], ["O", 0.91, 0.489, 0.9531], ["O", 0.1214, 0.7525, 0.562], ["O", 0.8431, 0.6244, 0.581], ["O", 0.0417, 0.6183, 0.6379], ["Nb", 0.6407, 0.5519, 0.6641], ["Nb", 0.6606, 0.6642, 0.9206], ["Hf", 0.872, 0.9983, 0.605], ["O", 0.042, 0.1612, 0.8606], ["O", 0.5482, 0.1025, 0.8676], ["O", 0.8361, 0.4458, 0.7527], ["Nb", 0.6904, 0.2606, 0.649], ["O", 0.2829, 0.2443, 0.816], ["Hf", 0.6615, 0.519, 0.7755], ["N", 0.6517, 0.2296, 0.7074], ["O", 0.3424, 0.6753, 0.5632], ["O", 0.4525, 0.846, 0.8723], ["O", 0.2507, 0.9802, 0.5491], ["O", 0.5813, 0.6211, 0.8733], ["O", 0.4307, 0.8937, 0.6194], ["Hf", 0.4153, 0.2045, 0.8944], ["O", 0.1967, 0.2577, 0.5789], ["O", 0.6034, 0.7043, 0.5628], ["Hf", 0.2602, 0.1061, 0.7758], ["O", 0.4954, 0.2238, 0.9477], ["O", 0.6476, 0.7229, 0.6541], ["N", 0.5996, 0.1136, 0.4585], ["O", 0.3758, 0.3436, 0.6856], ["O", 0.9499, 0.8733, 0.6426], ["Hf", 0.0977, 0.7655, 0.6686], ["O", 0.1759, 0.8533, 0.7245], ["Nb", 0.9082, 0.605, 0.742], ["N", 0.2427, 0.6338, 0.6955], ["Nb", 0.7574, 0.7452, 0.5463], ["O", 0.1916, 0.3772, 0.6473], ["N", 0.4723, 0.2233, 0.7635], ["O", 0.6937, 0.5292, 0.9553], ["Nb", 0.9031, 0.3122, 0.9265], ["N", 0.2668, 0.218, 0.4998], ["O", 0.8165, 0.9018, 0.557], ["Hf", 0.7141, 0.8569, 0.7827], ["O", 0.4965, 0.5356, 0.8009], ["O", 0.9642, 0.3895, 0.6069], ["O", 0.0095, 0.3944, 0.8889], ["O", 0.4997, 0.0439, 0.6807], ["O", 0.3691, 0.3796, 0.9898], ["O", 0.3618, 0.3955, 0.4498], ["Hf", 0.3453, 0.3035, 0.6202], ["N", 0.5312, 0.2549, 0.6356], ["Hf", 0.1535, 0.6531, 0.8281], ["Nb", 0.1445, 0.6438, 0.5192], ["O", 0.7832, 0.2327, 0.9016], ["O", 0.0477, 0.4662, 0.7203], ["O", 0.8771, 0.9386, 0.7851], ["O", 0.3076, 0.1347, 0.6337], ["O", 0.4095, 0.3981, 0.5692], ["O", 0.6868, 0.9152, 0.8458], ["O", 0.8509, 0.1904, 0.7533], ["O", 0.5435, 0.7471, 0.9527], ["O", 0.8343, 0.3265, 0.9881], ["Hf", 0.3063, 0.8656, 0.9084], ["N", 0.7512, 0.7174, 0.4909], ["O", 0.6974, 0.8648, 0.7187], ["O", 0.0159, 0.6407, 0.872], ["O", 0.3475, 0.8771, 0.9758], ["N", 0.4059, 0.8983, 0.4648], ["O", 0.0193, 0.2406, 0.6871], ["Hf", 0.5623, 0.8852, 0.6618], ["O", 0.778, 0.1405, 0.8268], ["O", 0.4275, 0.8328, 0.7034], ["N", 0.0847, 0.0923, 0.4738], ["O", 0.2768, 0.711, 0.8748], ["O", 0.2326, 0.7232, 0.4801], ["O", 0.5142, 0.5427, 0.6263], ["Hf", 0.2806, 0.8387, 0.5822], ["Hf", 0.1366, 0.102, 0.913], ["Hf", 0.0541, 0.5595, 0.9253], ["O", 0.0076, 0.6037, 0.4899], ["Hf", 0.1395, 0.3213, 0.8463], ["O", 0.0641, 0.8231, 0.8327], ["Nb", 0.9635, 0.3162, 0.738], ["Hf", 0.48, 0.5765, 0.5639], ["N", 0.0089, 0.2016, 0.9512]]}, "definitions": "The barrier for holes is the channel's valence edge less the insulator's, and that for electrons is the insulator's conduction edge less the channel's. By our own rule, the glass's valence edge passes over one filled level for every 20 anions, which in oxides usually puts it 0.2 to 0.7 eV under the highest, and with nitrogen can put it further. Its conduction edge passes over up to as many empty levels that are spread over fewer than ten atoms.", "run_times": ["r²SCAN and HSE06 on the channel's crystal in our DFT code (8 atoms): 227 s on 16 vCPUs (AMD EPYC).", "melt, quench and vibrations of the glass with PET-MAD, 6 runs (100 atoms): 852 to 2,712 s each on 4 vCPUs (AMD EPYC, Intel Xeon).", "r²SCAN relaxation of the glass in our DFT code, 6 runs (100 atoms): 165 to 1,984 s each on 16 vCPUs (AMD EPYC, Intel Xeon).", "levels of the glass in our DFT code, once with HSE06 and twice with dielectric-dependent PBE0, 6 runs (100 atoms): 348 to 822 s each on 16 vCPUs (AMD EPYC, Intel Xeon).", "melt and quench of the insulator on the channel with PET-MAD, 10 runs (221 atoms): 824 to 1,153 s each on 16 vCPUs (AMD EPYC, Intel Xeon).", "r²SCAN relaxation of the stack in our DFT code, 10 runs (221 atoms): 248 to 1,446 s each on 16 vCPUs (AMD EPYC, Intel Xeon)."]}